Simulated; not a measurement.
{"formula": "Ag6InF12", "space_group": "R-3", "property": "refractive index and optical absorption", "method": {"name": "r²SCAN by independent particles, moved to HSE06's gap, without excitons, local fields, phonons or spin–orbit coupling", "program": "dft"}, "notes": ["Optical spectrum by independent particles, in the DFT code with r²SCAN, without excitons, local fields, phonons or spin–orbit coupling. Every transition is moved up by 0.22 eV, which makes the least direct gap 0.33 eV, as in HSE06. That is also its band gap.", "Coordinates of k are in the reciprocal axes of the conventional cell.", "The remaining notes are on the crystal's structure and ground state.", "r²SCAN can choose the wrong magnetic order, or give one to a crystal that really has none."], "caution": "Some of these results are doubtful; see the notes after them.", "values": {"refractive_index_at_589_nm": null, "onset_of_direct_absorption_at_1_per_μm_eV": null}, "structure": {"cell": {"a": 10.173, "c": 9.447}, "sites": [["Ag", "18f", 0.0419, 0.2528, 0.6503], ["In", "3a", 0, 0, 0], ["F", "18f", 0.0141, 0.2287, 0.3984], ["F", "18f", 0.0386, 0.188, 0.8814]], "relaxed_in": "r²SCAN", "starting_structure": "a calculated one from the Alexandria database"}, "ground_state": {"method": "r²SCAN", "program": "dft", "energy_above_hull_meV_per_atom": 9, "magnetic_order": "ferromagnetic"}, "notes_on_the_results": {"notes": ["The unshifted direct gap is under 0.15 eV. The dipoles grow as one over that gap, and a shift doesn't shrink them, so the absorption near the edge can be far too high. So none of the figures in these notes is given as a value.", "The transition across r²SCAN's least direct gap, at the zone-boundary point k = (0.5, 0, 0.5), is weak: its Kane energy 2|p|²/m is 0.04 eV, as a mean over polarisations (0.06 across c and 0.00 along c). No transition at that point up to 3.0 eV higher has a mean Kane energy of 1 eV. But absorption is strong just above that gap, from transitions at other k-points, so this one doesn't describe the edge, which is given no Kane energy.", "Averaged over polarisations, absorption reaches 1 per μm (10⁴ cm⁻¹) at 0.33 eV, which is at the band gap of 0.33 eV, and 10 per μm at 0.35 eV. At 589 nm (2.10 eV) it is 9.9 per μm.", "The polarisations' onsets lie close together: their spread, from where one reaches 1 per μm to where all do, is 0.03 eV.", "Up to 7 eV, the mean ε₂ has peaks of 34 at 0.5 eV, 2.4 at 1.5 eV and 1.8 at 4.0 eV.", "With the ions held, the mean permittivity is 21.29 in the static limit, for a long-wave index of 4.61 and a birefringence of 2.638. At 589 nm the mean refractive index is 1.29 (1.08 across c and 1.66 along c), with a birefringence of 0.580. That photon's energy lies above the direct gap, so the index there is the real part of a complex one, and can change fast with the wavelength. The mean index doesn't rise from 656 nm to 486, where it is 1.29 and 1.18, so it has no Abbe number.", "Sunlight (AM1.5G) offers 68.3 mA/cm² above the band gap of 0.33 eV, of which a film 500 nm thick on a mirror, with no reflection at its front, absorbs 62.8. With only the radiative loss of a perfect absorber with that gap, the film's efficiency would be 5.9%.", "The shift exceeds the gap that it corrects, so the strength of the absorption near the edge is uncertain. In a magnet one shift for all transitions is crude, and those within an ion's own shell, which colour many such crystals, are missing.", "The remaining notes are on the crystal's structure and ground state.", "Without a U, the gap in r²SCAN of a compound with moments on an open d shell can be several times too narrow."], "on_the_method": {"known_error": "Our tests don't cover a spectrum that fails its checks."}}, "run_times": {"this_property": ["HSE06 single point with band energies, 2 runs (19 atoms, 28 k-points, spin-polarised): 71 s (bands at 3 k-points) and 83 s (bands at 7 k-points) on 16 vCPUs (AMD EPYC).", "PBEsol+U single point, 2 runs (19 atoms, 3×3×3 k-mesh, spin-polarised): 9 to 12 s each on 4 vCPUs (AMD EPYC).", "PBEsol+U search for the lowest filling of the orbitals (19 atoms, 3×3×3 k-mesh, spin-polarised, light settings): 48 s on 4 vCPUs (AMD EPYC).", "HSE06 single point with band energies (19 atoms, 28 k-points, bands at 3 k-points, spin-polarised): 2.9 min on 16 vCPUs (AMD EPYC).", "r²SCAN single point with independent-particle optics, 2 runs (19 atoms, 192 k-points, spin-polarised): 33 s (1 k-point for the optics, 23 empty bands) and 45 min (60 empty bands) on 16 vCPUs (AMD EPYC).", "Together these used 14 vCPU-hours."]}}